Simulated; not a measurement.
{"formula": "C19H14NOPS", "space_group": "P-1", "property": "Bader charges", "method": {"name": "r²SCAN+rVV10, with Bader's analysis of the density", "program": "our DFT code", "known_error": "In our tests on over 100 crystals, our DFT code's and VASP's mean charges of an element differed by 0.01 e in the median, and by about 0.3 e at most, in perchlorates, where our DFT code's match a calculation with all the electrons."}, "notes": ["Sites are numbered by element in the order of the structure's list, and are given only where an element's atoms differ by 0.05 e or more.", "A Bader charge is not an oxidation state: in a salt it's usually smaller, and in an alloy it also counts how the atoms share the space.", "Our own script averages the atoms' charges, and gives any maximum of the density on a bond between two like atoms of a non-metal or metalloid to those atoms.", "The remaining notes are on the crystal's structure and ground state.", "In a crystal of molecules, the gap in r²SCAN+rVV10 was typically 35 to 45% narrower than by G₀W₀ in our tests."], "structure": {"cell": {"a": 8.192, "b": 10.285, "c": 10.414, "alpha": 110.66, "beta": 89.01, "gamma": 105.67}, "sites": [["C", "2i", 0.0406, 0.0657, 0.2577], ["C", "2i", 0.1255, 0.6774, 0.3045], ["C", "2i", 0.1255, 0.565, 0.3493], ["C", "2i", 0.1248, -0.0072, 0.151], ["C", "2i", 0.1333, 0.1815, 0.3715], ["C", "2i", 0.2076, 0.8203, 0.3871], ["C", "2i", 0.2061, 0.5945, 0.477], ["C", "2i", 0.2515, 0.388, 0.9909], ["C", "2i", 0.302, 0.2625, 0.9532], ["C", "2i", 0.2873, 0.4698, 0.9066], ["C", "2i", 0.2877, 0.8501, 0.5146], ["C", "2i", 0.2862, 0.7372, 0.5607], ["C", "2i", 0.3015, 0.0351, 0.1576], ["C", "2i", 0.3098, 0.2253, 0.3787], ["C", "2i", 0.3445, 0.6288, 0.7752], ["C", "2i", 0.3877, 0.2191, 0.8345], ["C", "2i", 0.3719, 0.4257, 0.7857], ["C", "2i", 0.3937, 0.1515, 0.2714], ["C", "2i", 0.4227, 0.299, 0.7501], ["H", "2i", 0.0971, 0.9659, 0.7493], ["H", "2i", 0.0609, 0.6549, 0.2057], ["H", "2i", 0.0534, 0.9038, 0.0616], ["H", "2i", 0.0614, 0.4537, 0.2859], ["H", "2i", 0.0672, 0.2374, 0.4548], ["H", "2i", 0.1885, 0.4224, 0.0841], ["H", "2i", 0.2074, 0.9079, 0.3524], ["H", "2i", 0.2058, 0.5066, 0.5114], ["H", "2i", 0.2764, 0.1966, 0.0167], ["H", "2i", 0.3491, 0.9616, 0.5797], ["H", "2i", 0.3668, 0.9803, 0.0731], ["H", "2i", 0.3814, 0.3174, 0.4661], ["H", "2i", 0.4265, 0.1211, 0.8114], ["H", "2i", 0.4903, 0.2675, 0.659], ["P", "2i", 0.3802, 0.7897, 0.7328], ["O", "2i", 0.3111, 0.8972, 0.8387], ["N", "2i", 0.4022, 0.5184, 0.7144], ["S", "2i", 0.247, 0.6319, 0.9269]], "relaxed_in": "r²SCAN+rVV10", "starting_structure": "a measured one from the Crystallography Open Database"}, "values": {"mean_charges_e": {"C": -0.09, "H": 0.07, "P": 3.25, "O": -1.51, "N": -1.26, "S": 0.25}, "charges_of_unlike_sites_e": {"C1": -0.04, "C2": -0.04, "C3": -0.04, "C4": -0.04, "C5": -0.04, "C6": -0.03, "C7": -0.02, "C8": 0.0, "C9": -0.03, "C10": -0.24, "C11": -0.05, "C12": -0.71, "C13": -0.05, "C14": -0.05, "C15": -0.07, "C16": -0.03, "C17": 0.47, "C18": -0.74, "C19": -0.02, "H1": 0.1, "H2": 0.06, "H3": 0.06, "H4": 0.05, "H5": 0.06, "H6": 0.06, "H7": 0.08, "H8": 0.08, "H9": 0.08, "H10": 0.06, "H11": 0.12, "H12": 0.08, "H13": 0.08, "H14": 0.07}, "mean_basin_volumes_Å3": {"C": 11.6, "H": 6.6, "P": 4.9, "O": 18.9, "N": 17.4, "S": 26.8}}, "ground_state": {"method": "r²SCAN+rVV10", "program": "our DFT code", "energy_above_hull_meV_per_atom": 207, "magnetic_order": "none"}, "notes_on_the_results": {"notes": ["The basins leave out 3% of the cell, where the density is under 0.001 electrons per bohr³.", "The remaining notes are on the crystal's structure and ground state.", "Its volume ends 6% smaller than in the measured structure from which it began. The calculation leaves out thermal and zero-point expansion."]}, "run_times": {"this_property": ["Our DFT code, r²SCAN+rVV10 single point with Bader charges (74 atoms, 60 k-points): 86 s on 16 vCPUs (Intel Xeon)."]}}